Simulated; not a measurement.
{"material": "amorphous SiO₂/largely crystalline HfO₂ with an oxide layer of 50% Ho and 50% Lu", "family": "dipole layers between amorphous silica and largely crystalline hafnia", "design": {"dopant": "Lu", "codopant": "Ho", "share": 50}, "added_cations_1e14_per_cm2": {"Ho": 3.63, "Lu": 3.63}, "method": "Learned potentials made this structure. NEP89 quenched the two films, and PET-MAD relaxed them, and then, with every mass set to 25 u, melted the middle of the stack at 5000 K, held it at 3200 K for 4.5 ps, cooled it to 1400 K in 9 ps and then to 100 K, and relaxed it. r²SCAN in our DFT code at 500 eV (PAW, Γ point, dipole correction) then relaxed it for up to 12 steps, towards 0.12 eV/Å. Atoms tagged 0 stayed where the potentials put them, and those tagged 2 moved as one body. The undoped stacks' and crystalline oxides' values were calculated beforehand in our DFT code, with the same PAW files. A threshold shift is the vacuum step of a blank, which is the same stack with a layer of HfO₂, less this stack's. The learned potential is poor for open 4f shells, so it melted Y in place of Ho, and only the DFT relaxation tells the two apart. There Ho is trivalent, with its 4f electrons held in the core, so their levels are left out of the gap.", "check_against_measurements": "This method missed its check: for six elements, differences between mean shifts were 0.32 V off, where 0.25 was allowed and predicting no change gives 0.44. That supports a large change's direction, and not its size. The other quantities are unchecked. No measured shift was compared for Ho. No measured shift was compared for Lu.", "limits": "There is no silicon channel, gate metal or fixed charge, and the layer was put at the interface by hand. The potentials have no explicit long-range electrostatics. PET-MAD's energies favour large dipoles more than r²SCAN's do, so it probably exaggerates differences between layers. The slab's free faces can set its gap. The melt's height is fixed by an assumed volume for each oxide, which the added thickness mostly repeats.", "note": "This is one small glass. Its step scatters from glass to glass by 0.6 to 1.2 V, depending on the layer, so only the mean of many is a prediction. A state's shares are as our DFT code divides it among the atoms, and another division would give other shares.", "caution": "Some of these results are doubtful; see the notes after them.", "zero_of_the_shifts": "The blank only adds HfO₂ to HfO₂, which should shift nothing, yet its vacuum step lies 0.26 ± 0.05 V from that of the stack with no layer, for an unknown cause. So the zero of these shifts is unsure by about that much, and those from the blank were mostly more negative than the measured ones. This layer's mean shift is negative from the blank and positive from the stack with no layer, so the calculation doesn't show which way it moves a threshold.", "threshold_shift_of_all_cells_V": {"mean": -0.219, "standard_error": 0.072, "cells": 128, "mean_from_the_stack_with_no_layer": 0.046}, "r2SCAN": {"vacuum_step_hafnia_less_silica_eV": -2.226, "slab_gap_eV": 3.421, "highest_filled_state_shares": {"O": 0.93, "Si": 0.01, "Hf": 0.04, "Ho": 0.02, "Lu": 0.0}, "lowest_empty_state_shares": {"O": 0.42, "Si": 0.0, "Hf": 0.57, "Ho": 0.0, "Lu": 0.0}, "threshold_shift_V": 0.931, "largest_force_left_eV_per_angstrom": 0.112, "dopants": {"Ho": {"effective_coordination_number": 5.19, "oxygen_bond_angstrom": 2.239, "share_of_its_oxygens_on_Si": 0.53, "share_of_its_oxygens_on_Hf": 0.53}, "Lu": {"effective_coordination_number": 5.83, "oxygen_bond_angstrom": 2.237, "share_of_its_oxygens_on_Si": 0.35, "share_of_its_oxygens_on_Hf": 0.7}}, "Si_O_Si_bridges": 41, "oxygens_on_one_Si": 14, "O_O_bonds": 0}, "structure_from_the_learned_potentials": {"cell_angstrom": [10.5, 10.5, 29.0], "elements": "O O Si O O O O Si O O O Si O O O Si O Si Si O O O O O O O Si O Si Si O O O Si O O Si O Si O Si O O O O Si O O Si O Si O O O O Si O O Si O O Si Si O O Si Si O Si Si O O O O Hf O O O O O O O O O Hf Hf O Hf Hf O O Hf O Hf O O O Hf O Hf Hf O O O O O O Hf Hf O O O Hf Hf O O Hf O Hf O O Hf O O O Hf O O O O Hf Hf O Hf O O O Hf O O O O Hf Hf Ho O O O O Ho O Ho O O O Ho Lu O Lu O Lu O O Lu", "tags": "10001001100001100100101100100110101011111001100111110011100001001111001122121112221222121112211211212121222122111212121122221221111222112111212111111111111111111111", "positions_angstrom": [[6.363, 9.086, 9.982], [10.329, 9.98, 5.548], [3.38, 1.358, 6.251], [6.757, 5.049, 8.445], [0.856, 9.27, 9.948], [6.169, 8.656, 5.748], [4.841, 9.188, 7.93], [3.543, 9.444, 12.135], [5.764, 5.26, 10.92], [3.032, 5.545, 5.323], [8.821, 7.913, 5.624], [7.364, 7.682, 6.291], [7.902, 3.769, 6.476], [9.241, 5.394, 9.765], [3.511, 2.183, 10.774], [0.332, 0.782, 6.366], [10.494, 8.426, 7.656], [4.215, 2.077, 9.288], [10.331, 9.633, 8.745], [9.469, 2.91, 8.472], [0.291, 7.965, 17.006], [4.723, 3.605, 9.072], [7.675, 3.167, 12.838], [5.308, 0.881, 9.462], [10.488, 4.592, 6.768], [1.016, 7.548, 5.357], [9.971, 3.951, 9.639], [3.54, 8.05, 5.985], [9.413, 3.357, 6.911], [9.198, 6.41, 11.032], [3.103, 3.28, 15.77], [0.295, 0.471, 7.97], [2.632, 3.155, 13.1], [10.304, 8.426, 6.026], [2.124, 8.52, 12.292], [1.853, 0.997, 5.931], [9.244, 0.328, 12.656], [8.196, 7.552, 10.543], [3.514, 1.945, 12.403], [1.746, 5.238, 14.363], [8.202, 2.59, 11.396], [9.912, 2.078, 6.044], [6.963, 6.157, 5.988], [9.894, 1.501, 20.051], [0.978, 4.431, 9.242], [3.625, 4.202, 6.089], [1.872, 6.428, 7.488], [10.184, 9.598, 12.194], [7.7, 8.505, 9.347], [3.858, 9.436, 10.515], [6.09, 4.279, 9.709], [8.411, 0.988, 11.366], [3.558, 1.579, 7.858], [3.666, 2.724, 5.399], [7.144, 3.124, 10.266], [5.03, 9.78, 9.443], [2.968, 0.422, 12.548], [4.324, 0.111, 5.784], [2.386, 6.914, 6.005], [5.187, 4.408, 6.456], [7.48, 7.823, 7.891], [0.715, 8.644, 11.432], [4.714, 9.126, 6.329], [2.556, 3.998, 7.312], [0.153, 7.106, 11.381], [2.988, 4.191, 14.353], [4.204, 9.114, 16.549], [9.714, 3.237, 11.066], [6.7, 4.818, 6.834], [1.29, 4.928, 7.724], [8.73, 5.652, 12.373], [8.792, 9.695, 9.183], [6.29, 5.68, 23.613], [1.04, 8.434, 21.852], [1.78, 8.504, 18.477], [1.032, 5.707, 21.661], [8.574, 7.388, 18.623], [0.503, 7.516, 19.577], [8.296, 2.8, 18.381], [4.544, 8.436, 21.84], [4.543, 0.461, 21.655], [6.291, 0.43, 23.608], [10.004, 6.608, 14.833], [2.788, 5.682, 23.607], [9.793, 9.554, 22.15], [8.039, 1.717, 23.245], [2.716, 4.499, 19.819], [8.039, 6.966, 23.242], [1.227, 1.063, 19.583], [5.416, 8.031, 16.258], [4.532, 4.773, 17.809], [4.54, 1.719, 23.239], [4.539, 3.185, 21.85], [4.648, 0.556, 19.481], [6.248, 4.546, 19.967], [9.79, 8.119, 23.677], [2.806, 8.294, 16.624], [8.004, 1.092, 19.634], [6.288, 8.121, 23.664], [4.515, 5.872, 19.559], [4.54, 6.971, 23.234], [4.67, 9.64, 18.028], [6.288, 2.871, 23.674], [6.522, 0.579, 15.539], [1.036, 3.182, 21.849], [9.787, 5.677, 23.613], [8.046, 8.431, 21.852], [9.206, 6.678, 16.67], [9.785, 4.301, 22.142], [9.787, 2.869, 23.67], [9.305, 3.91, 15.459], [9.682, 4.774, 20.045], [7.866, 5.805, 19.495], [2.787, 4.302, 22.142], [8.344, 10.28, 18.26], [2.794, 8.121, 23.664], [4.912, 1.667, 15.381], [9.794, 0.429, 23.621], [9.862, 3.222, 17.257], [2.948, 6.938, 19.028], [2.788, 2.87, 23.669], [2.793, 9.554, 22.139], [8.046, 0.455, 21.664], [4.541, 5.706, 21.657], [7.499, 5.366, 17.426], [1.038, 1.718, 23.241], [2.795, 0.43, 23.606], [6.134, 1.894, 19.56], [4.003, 10.335, 15.543], [8.233, 8.496, 16.249], [3.089, 3.238, 17.934], [6.29, 4.302, 22.144], [8.037, 3.178, 21.85], [1.037, 6.968, 23.241], [6.786, 6.56, 14.412], [6.351, 9.885, 20.04], [8.038, 5.705, 21.661], [0.934, 5.65, 19.488], [6.086, 7.05, 19.357], [3.085, 1.918, 19.565], [1.036, 0.459, 21.661], [0.074, 5.258, 17.629], [6.297, 9.554, 22.139], [9.804, 9.899, 16.622], [8.134, 1.934, 14.738], [9.585, 1.419, 16.39], [6.224, 3.338, 15.76], [0.329, 9.653, 15.005], [4.433, 4.976, 14.237], [6.459, 5.045, 12.872], [4.741, 8.914, 13.049], [6.571, 8.888, 14.377], [0.794, 10.307, 18.107], [9.861, 1.593, 13.422], [2.648, 9.837, 19.942], [1.318, 7.86, 14.9], [6.878, 8.712, 18.165], [4.559, 1.924, 17.535], [5.666, 5.688, 15.909], [8.089, 10.244, 13.639], [10.19, 4.788, 13.789], [1.144, 2.675, 18.09], [4.847, 2.001, 13.36], [6.32, 3.357, 17.96]]}, "structure_after_r2SCAN": {"cell_angstrom": [10.5, 10.5, 29.0], "elements": "O O Si O O O O Si O O O Si O O O Si O Si Si O O O O O O O Si O Si Si O O O Si O O Si O Si O Si O O O O Si O O Si O Si O O O O Si O O Si O O Si Si O O Si Si O Si Si O O O O Hf O O O O O O O O O Hf Hf O Hf Hf O O Hf O Hf O O O Hf O Hf Hf O O O O O O Hf Hf O O O Hf Hf O O Hf O Hf O O Hf O O O Hf O O O O Hf Hf O Hf O O O Hf O O O O Hf Hf Ho O O O O Ho O Ho O O O Ho Lu O Lu O Lu O O Lu", "tags": "10001001100001100100101100100110101011111001100111110011100001001111001122121112221222121112211211212121222122111212121122221221111222112111212111111111111111111111", "positions_angstrom": [[6.34, 9.149, 9.973], [10.329, 9.98, 5.548], [3.38, 1.358, 6.251], [6.757, 5.049, 8.445], [0.826, 9.161, 9.925], [6.169, 8.656, 5.748], [4.841, 9.188, 7.93], [3.366, 9.362, 12.002], [5.704, 5.214, 10.931], [3.032, 5.545, 5.323], [8.821, 7.913, 5.624], [7.364, 7.682, 6.291], [7.902, 3.769, 6.476], [9.26, 5.433, 9.754], [3.241, 2.17, 10.576], [0.332, 0.782, 6.366], [10.494, 8.426, 7.656], [4.174, 2.092, 9.25], [10.331, 9.633, 8.745], [9.469, 2.91, 8.472], [-0.297, 7.622, 16.597], [4.723, 3.605, 9.072], [7.497, 3.065, 12.726], [5.241, 0.894, 9.532], [10.488, 4.592, 6.768], [1.016, 7.548, 5.357], [9.952, 3.975, 9.628], [3.54, 8.05, 5.985], [9.413, 3.357, 6.911], [9.008, 6.374, 11.059], [2.638, 2.991, 15.453], [0.295, 0.471, 7.97], [2.259, 3.033, 12.833], [10.304, 8.426, 6.026], [1.996, 8.414, 12.22], [1.853, 0.997, 5.931], [9.17, 0.381, 12.641], [8.049, 7.528, 10.532], [3.226, 1.887, 12.169], [1.284, 4.984, 14.164], [8.098, 2.544, 11.29], [9.912, 2.078, 6.044], [6.963, 6.157, 5.988], [9.292, 1.214, 19.644], [0.968, 4.425, 9.243], [3.625, 4.202, 6.089], [1.872, 6.428, 7.488], [10.182, 9.779, 12.077], [7.66, 8.527, 9.337], [3.755, 9.369, 10.405], [6.063, 4.293, 9.689], [8.326, 0.959, 11.316], [3.558, 1.579, 7.858], [3.666, 2.724, 5.399], [7.104, 3.092, 10.148], [4.982, 9.789, 9.434], [2.757, 0.346, 12.357], [4.324, 0.111, 5.784], [2.386, 6.914, 6.005], [5.187, 4.408, 6.456], [7.48, 7.823, 7.891], [0.577, 8.637, 11.426], [4.714, 9.126, 6.329], [2.556, 3.998, 7.312], [-0.118, 7.156, 11.578], [2.571, 4.01, 14.132], [3.605, 8.883, 16.134], [9.623, 3.25, 11.063], [6.7, 4.818, 6.834], [1.29, 4.928, 7.724], [8.41, 5.48, 12.242], [8.792, 9.682, 9.198], [5.633, 5.381, 23.221], [0.383, 8.135, 21.461], [1.148, 8.188, 18.027], [0.374, 5.407, 21.269], [7.92, 7.092, 18.206], [-0.134, 7.272, 19.184], [7.65, 2.511, 18.072], [3.886, 8.137, 21.449], [3.885, 0.162, 21.264], [5.633, 0.131, 23.217], [9.528, 6.194, 14.497], [2.13, 5.382, 23.215], [9.135, 9.255, 21.758], [7.381, 1.418, 22.854], [2.085, 4.189, 19.448], [7.382, 6.667, 22.851], [0.621, 0.735, 19.182], [4.915, 7.918, 15.819], [3.912, 4.498, 17.443], [3.883, 1.42, 22.848], [3.881, 2.886, 21.458], [4.027, 0.261, 19.095], [5.588, 4.286, 19.61], [9.132, 7.82, 23.286], [2.306, 7.905, 16.21], [7.396, 0.802, 19.256], [5.63, 7.822, 23.273], [3.86, 5.588, 19.188], [3.882, 6.672, 22.842], [4.026, 9.349, 17.643], [5.63, 2.572, 23.282], [5.949, 0.188, 15.134], [0.378, 2.883, 21.458], [9.13, 5.378, 23.221], [7.388, 8.132, 21.461], [8.537, 6.308, 16.16], [9.128, 4.002, 21.751], [9.129, 2.57, 23.279], [8.678, 3.7, 15.272], [9.036, 4.486, 19.653], [7.236, 5.53, 19.091], [2.129, 4.003, 21.751], [7.766, 10.001, 17.895], [2.136, 7.822, 23.272], [4.366, 1.379, 15.078], [9.136, 0.13, 23.23], [9.254, 2.96, 17.025], [2.25, 6.59, 18.635], [2.13, 2.571, 23.278], [2.136, 9.254, 21.747], [7.388, 0.156, 21.273], [3.884, 5.407, 21.266], [6.848, 5.023, 17.103], [0.381, 1.418, 22.85], [2.137, 0.13, 23.215], [5.509, 1.594, 19.247], [3.299, 10.152, 15.227], [7.731, 8.258, 15.853], [2.486, 2.935, 17.606], [5.632, 4.003, 21.752], [7.379, 2.879, 21.458], [0.379, 6.669, 22.85], [6.581, 6.226, 14.49], [5.711, 9.563, 19.652], [7.38, 5.406, 21.269], [0.308, 5.407, 19.108], [5.388, 6.757, 18.813], [2.466, 1.612, 19.222], [0.378, 0.16, 21.269], [-0.542, 4.985, 17.288], [5.639, 9.255, 21.747], [9.298, 9.63, 16.164], [7.546, 1.731, 14.587], [9.012, 1.165, 16.104], [5.769, 2.86, 15.496], [-0.055, 9.334, 14.671], [3.998, 4.85, 14.105], [6.19, 4.801, 12.897], [4.581, 8.85, 12.89], [6.364, 8.755, 14.117], [0.226, 10.008, 17.677], [9.647, 1.729, 13.394], [1.998, 9.52, 19.56], [0.774, 7.421, 14.581], [6.296, 8.474, 17.765], [3.97, 1.611, 17.213], [5.063, 5.697, 15.794], [8.008, 10.2, 13.584], [9.761, 4.184, 13.497], [0.567, 2.36, 17.713], [4.558, 2.02, 13.104], [5.685, 3.065, 17.648]]}, "notes_on_the_results": {"known_limit": "Where our DFT code holds a lanthanide's 4f shell in the core, it uses pslibrary's PAW files with an added f projector. That projector was set by agreement with VASP, so a repeat in VASP isn't wholly independent. "}, "run_times": ["melt and quench of 2 cells with the learned potential PET-MAD, 64 runs (164 atoms): 3,390 to 8,119 s each on 4 vCPUs (AMD EPYC).", "r²SCAN relaxation in our DFT code, 128 runs (164 atoms): 139 to 1,400 s each on 16 vCPUs (AMD EPYC, Intel Xeon).", "HSE06 single point in our DFT code, 4 runs (164 atoms): 642 to 1,086 s each on 16 vCPUs (AMD EPYC, Intel Xeon)."]}